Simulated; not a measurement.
{"material": "amorphous Zn₀.₈Si₀.₂O₁.₂ on GaN", "family": "amorphous insulators on GaN and silicon carbide", "design": {"channel": "GaN", "host": "Zn", "guest": "Si", "share": 0.2, "nitrogen": 0}, "what": "one periodic stack of amorphous Zn₀.₈Si₀.₂O₁.₂ and GaN(0001), with two interfaces", "formula": "Ga120Zn52H18N120O87Si13", "method": "Quenched from the melt with the learned potential PET-MAD, and partly relaxed in r²SCAN with the channel's inner planes held. The barriers use this stack's line-up, HSE06 edges for the channel, and dielectric-dependent PBE0 edges for the vibrating glass. The channel is two mirrored halves, whose backs are capped with hydrogen and face each other across a gap.", "check_against_measurements": {"summary": "Barriers for holes were compared with 18 photoemission values from three groups, mostly of simple oxides on GaN. A change of insulator within one group's values was 0.63 eV off, against 1.03 eV for predicting no change, but among the metal oxides alone it was hardly better than predicting no change. Barriers for electrons failed the same check (1.6 eV off, no better than no change), and oxynitrides, the interface's own dipole and the other properties are unchecked.", "properties": {"barrier for holes": {"bar": "missed, with an error in a change of 0.63 eV, where 0.5 was allowed and predicting no change gives 1.03", "least_change_taken_as_resolved": "0.65 eV"}}, "failed": {"barrier for electrons": "an error in a change of 1.63 eV, against a bar of 0.50 and 1.60 for predicting no change"}}, "known_limit": "Against 12 measured cases on GaN and SiC, ten of this method's conduction edges were within about 0.8 eV, as often high as low. MgO's was about 3 eV too low, and that of an oxide of Al and Ti 1.5 eV too high. So a change in the barrier for electrons between insulators was no better than predicting none.", "caveats": ["By our own rule, a cell is partly crystallised if its cations' strongest Bragg peak is over half a perfect crystal's. Glassy ones have 0.15 to 0.4 of it, and some lie between.", "The hybrid's gaps of these glasses can miss those of real films by about 2 eV either way. Silica's is 9.9 eV against a measured 8.9 (Afanas'ev and Stesmans, 2000), and MgO's barriers on GaN are 2.3 eV for holes and 0.1 for electrons, against a measured 1.2 and 2.8 (Supardan and colleagues, 2019)."], "against_photoemission": "This very pair wasn't compared. In the check's ZnO on GaN, the barrier for holes is 0.71 eV below one group's measured value. This design may miss by another amount.", "quench_ps": 14.4, "partly_crystallised": false, "strongest_bragg_peak_of_the_cations": 0.235, "barriers_ev": {"electrons": 0.557, "holes": 0.685}, "r2scan_gap_at_one_k_point_ev": 1.624, "largest_force_left_ev_angstrom": 0.093, "structure_from_learned_potential": {"lattice_angstrom": [[9.567, 5.524, 0.0], [-9.567, 5.524, 0.0], [0.0, 0.0, 49.912]], "sites_fractional": [["Ga", 0.0016, 0.5048, 0.5621], ["Ga", 0.1686, 0.8365, 0.5623], ["Ga", 0.9984, 0.0012, 0.5621], ["Ga", 0.1692, 0.3344, 0.5607], ["Ga", 0.339, 0.6742, 0.5624], ["Ga", 0.3341, 0.1691, 0.5619], ["Ga", 0.4984, 0.5007, 0.5619], ["Ga", 0.6652, 0.8393, 0.562], ["Ga", 0.5033, 0.0081, 0.5609], ["Ga", 0.6685, 0.3361, 0.5626], ["Ga", 0.8329, 0.6691, 0.5626], ["Ga", 0.8381, 0.1709, 0.5592], ["N", 0.1702, 0.6701, 0.55], ["N", 0.3327, 0.002, 0.549], ["N", 0.166, 0.166, 0.5488], ["N", 0.3344, 0.5056, 0.5494], ["N", 0.5008, 0.8388, 0.5488], ["N", 0.5019, 0.3354, 0.5493], ["N", 0.6666, 0.671, 0.5502], ["N", 0.833, 1.0, 0.5487], ["N", 0.6712, 0.1731, 0.5484], ["N", 0.8344, 0.5037, 0.5497], ["N", 0.0004, 0.8343, 0.5498], ["N", 0.0049, 0.3406, 0.5486], ["Ga", 0.1674, 0.6672, 0.5104], ["Ga", 0.333, 0.0002, 0.51], ["Ga", 0.1666, 0.1661, 0.5099], ["Ga", 0.3336, 0.5011, 0.5101], ["Ga", 0.5001, 0.8339, 0.5099], ["Ga", 0.5004, 0.3333, 0.5102], ["Ga", 0.6669, 0.6673, 0.5105], ["Ga", 0.8333, 0.9994, 0.5097], ["Ga", 0.667, 0.1678, 0.5096], ["Ga", 0.8333, 0.5002, 0.5103], ["Ga", 0.0001, 0.8334, 0.5104], ["Ga", 0.001, 0.3348, 0.5097], ["N", 0.0, 0.5, 0.4973], ["N", 0.1667, 0.8333, 0.4973], ["N", 0.0, 0.0, 0.4973], ["N", 0.1667, 0.3333, 0.4973], ["N", 0.3333, 0.6667, 0.4973], ["N", 0.3333, 0.1667, 0.4973], ["N", 0.5, 0.5, 0.4973], ["N", 0.6667, 0.8333, 0.4973], ["N", 0.5, 0.0, 0.4973], ["N", 0.6667, 0.3333, 0.4973], ["N", 0.8333, 0.6667, 0.4973], ["N", 0.8333, 0.1667, 0.4973], ["Ga", 0.0, 0.5, 0.4581], ["Ga", 0.1667, 0.8333, 0.4581], ["Ga", 0.0, 0.0, 0.4581], ["Ga", 0.1667, 0.3333, 0.4581], ["Ga", 0.3333, 0.6667, 0.4581], ["Ga", 0.3333, 0.1667, 0.4581], ["Ga", 0.5, 0.5, 0.4581], ["Ga", 0.6667, 0.8333, 0.4581], ["Ga", 0.5, 0.0, 0.4581], ["Ga", 0.6667, 0.3333, 0.4581], ["Ga", 0.8333, 0.6667, 0.4581], ["Ga", 0.8333, 0.1667, 0.4581], ["N", 0.1667, 0.6667, 0.4452], ["N", 0.3333, 1.0, 0.4452], ["N", 0.1667, 0.1667, 0.4452], ["N", 0.3333, 0.5, 0.4452], ["N", 0.5, 0.8333, 0.4452], ["N", 0.5, 0.3333, 0.4452], ["N", 0.6667, 0.6667, 0.4452], ["N", 0.8333, 1.0, 0.4452], ["N", 0.6667, 0.1667, 0.4452], ["N", 0.8333, 0.5, 0.4452], ["N", 0.0, 0.8333, 0.4452], ["N", 1.0, 0.3333, 0.4452], ["Ga", 0.1667, 0.6667, 0.406], ["Ga", 0.3333, 1.0, 0.406], ["Ga", 0.1667, 0.1667, 0.406], ["Ga", 0.3333, 0.5, 0.406], ["Ga", 0.5, 0.8333, 0.406], ["Ga", 0.5, 0.3333, 0.406], ["Ga", 0.6667, 0.6667, 0.406], ["Ga", 0.8333, 1.0, 0.406], ["Ga", 0.6667, 0.1667, 0.406], ["Ga", 0.8333, 0.5, 0.406], ["Ga", 0.0, 0.8333, 0.406], ["Ga", 1.0, 0.3333, 0.406], ["N", 0.0, 0.5, 0.3932], ["N", 0.1667, 0.8333, 0.3932], ["N", 0.0, 0.0, 0.3932], ["N", 0.1667, 0.3333, 0.3932], ["N", 0.3333, 0.6667, 0.3932], ["N", 0.3333, 0.1667, 0.3932], ["N", 0.5, 0.5, 0.3932], ["N", 0.6667, 0.8333, 0.3932], ["N", 0.5, 0.0, 0.3932], ["N", 0.6667, 0.3333, 0.3932], ["N", 0.8333, 0.6667, 0.3932], ["N", 0.8333, 0.1667, 0.3932], ["Ga", 0.0, 0.5, 0.354], ["Ga", 0.1667, 0.8333, 0.354], ["Ga", 0.0, 0.0, 0.354], ["Ga", 0.1667, 0.3333, 0.354], ["Ga", 0.3333, 0.6667, 0.354], ["Ga", 0.3333, 0.1667, 0.354], ["Ga", 0.5, 0.5, 0.354], ["Ga", 0.6667, 0.8333, 0.354], ["Ga", 0.5, 0.0, 0.354], ["Ga", 0.6667, 0.3333, 0.354], ["Ga", 0.8333, 0.6667, 0.354], ["Ga", 0.8333, 0.1667, 0.354], ["N", 0.1667, 0.6667, 0.3412], ["N", 0.3333, 1.0, 0.3412], ["N", 0.1667, 0.1667, 0.3412], ["N", 0.3333, 0.5, 0.3412], ["N", 0.5, 0.8333, 0.3412], ["N", 0.5, 0.3333, 0.3412], ["N", 0.6667, 0.6667, 0.3412], ["N", 0.8333, 1.0, 0.3412], ["N", 0.6667, 0.1667, 0.3412], ["N", 0.8333, 0.5, 0.3412], ["N", 0.0, 0.8333, 0.3412], ["N", 1.0, 0.3333, 0.3412], ["H", 0.3333, 1.0, 0.3207], ["H", 0.1667, 0.1667, 0.3207], ["H", 0.3333, 0.5, 0.3207], ["H", 0.5, 0.8333, 0.3207], ["H", 0.6667, 0.6667, 0.3207], ["H", 0.6667, 0.1667, 0.3207], ["H", 0.8333, 0.5, 0.3207], ["H", 0.0, 0.8333, 0.3207], ["H", 1.0, 0.3333, 0.3207], ["Ga", 0.9994, 0.4986, 0.0023], ["Ga", 0.1641, 0.8284, 0.0011], ["Ga", 0.0005, 0.9971, 0.9973], ["Ga", 0.1684, 0.3334, 0.0009], ["Ga", 0.3356, 0.6711, 0.9999], ["Ga", 0.3313, 0.1591, 0.9984], ["Ga", 0.4999, 0.4961, 0.9998], ["Ga", 0.6682, 0.828, 0.9996], ["Ga", 0.5026, 0.9979, 0.0009], ["Ga", 0.6666, 0.334, 0.9995], ["Ga", 0.8306, 0.6636, 0.9998], ["Ga", 0.8365, 0.1667, 0.001], ["N", 0.168, 0.6635, 0.0136], ["N", 0.3343, 0.9959, 0.0127], ["N", 0.167, 0.1646, 0.0116], ["N", 0.3343, 0.5025, 0.0121], ["N", 0.5032, 0.8322, 0.013], ["N", 0.4967, 0.3274, 0.0125], ["N", 0.6645, 0.6615, 0.0133], ["N", 0.8347, 0.9983, 0.0116], ["N", 0.6684, 0.1662, 0.0123], ["N", 0.8323, 0.4974, 0.0134], ["N", 0.9982, 0.8326, 0.0127], ["N", 0.0014, 0.3316, 0.014], ["Ga", 0.1674, 0.6665, 0.0524], ["Ga", 0.3336, 0.0, 0.0519], ["Ga", 0.1667, 0.1658, 0.0513], ["Ga", 0.334, 0.5008, 0.0517], ["Ga", 0.5007, 0.833, 0.0521], ["Ga", 0.4994, 0.3323, 0.0516], ["Ga", 0.6664, 0.6657, 0.052], ["Ga", 0.834, 0.9995, 0.0514], ["Ga", 0.667, 0.1672, 0.0518], ["Ga", 0.8327, 0.4997, 0.0522], ["Ga", 0.9994, 0.8335, 0.0516], ["Ga", 0.0003, 0.3331, 0.0526], ["N", 0.0, 0.5, 0.0649], ["N", 0.1667, 0.8333, 0.0649], ["N", 0.0, 0.0, 0.0649], ["N", 0.1667, 0.3333, 0.0649], ["N", 0.3333, 0.6667, 0.0649], ["N", 0.3333, 0.1667, 0.0649], ["N", 0.5, 0.5, 0.0649], ["N", 0.6667, 0.8333, 0.0649], ["N", 0.5, 0.0, 0.0649], ["N", 0.6667, 0.3333, 0.0649], ["N", 0.8333, 0.6667, 0.0649], ["N", 0.8333, 0.1667, 0.0649], ["Ga", 0.0, 0.5, 0.1041], ["Ga", 0.1667, 0.8333, 0.1041], ["Ga", 0.0, 0.0, 0.1041], ["Ga", 0.1667, 0.3333, 0.1041], ["Ga", 0.3333, 0.6667, 0.1041], ["Ga", 0.3333, 0.1667, 0.1041], ["Ga", 0.5, 0.5, 0.1041], ["Ga", 0.6667, 0.8333, 0.1041], ["Ga", 0.5, 0.0, 0.1041], ["Ga", 0.6667, 0.3333, 0.1041], ["Ga", 0.8333, 0.6667, 0.1041], ["Ga", 0.8333, 0.1667, 0.1041], ["N", 0.1667, 0.6667, 0.1169], ["N", 0.3333, 1.0, 0.1169], ["N", 0.1667, 0.1667, 0.1169], ["N", 0.3333, 0.5, 0.1169], ["N", 0.5, 0.8333, 0.1169], ["N", 0.5, 0.3333, 0.1169], ["N", 0.6667, 0.6667, 0.1169], ["N", 0.8333, 1.0, 0.1169], ["N", 0.6667, 0.1667, 0.1169], ["N", 0.8333, 0.5, 0.1169], ["N", 0.0, 0.8333, 0.1169], ["N", 1.0, 0.3333, 0.1169], ["Ga", 0.1667, 0.6667, 0.1561], ["Ga", 0.3333, 1.0, 0.1561], ["Ga", 0.1667, 0.1667, 0.1561], ["Ga", 0.3333, 0.5, 0.1561], ["Ga", 0.5, 0.8333, 0.1561], ["Ga", 0.5, 0.3333, 0.1561], ["Ga", 0.6667, 0.6667, 0.1561], ["Ga", 0.8333, 1.0, 0.1561], ["Ga", 0.6667, 0.1667, 0.1561], ["Ga", 0.8333, 0.5, 0.1561], ["Ga", 0.0, 0.8333, 0.1561], ["Ga", 1.0, 0.3333, 0.1561], ["N", 0.0, 0.5, 0.1689], ["N", 0.1667, 0.8333, 0.1689], ["N", 0.0, 0.0, 0.1689], ["N", 0.1667, 0.3333, 0.1689], ["N", 0.3333, 0.6667, 0.1689], ["N", 0.3333, 0.1667, 0.1689], ["N", 0.5, 0.5, 0.1689], ["N", 0.6667, 0.8333, 0.1689], ["N", 0.5, 0.0, 0.1689], ["N", 0.6667, 0.3333, 0.1689], ["N", 0.8333, 0.6667, 0.1689], ["N", 0.8333, 0.1667, 0.1689], ["Ga", 0.0, 0.5, 0.2081], ["Ga", 0.1667, 0.8333, 0.2081], ["Ga", 0.0, 0.0, 0.2081], ["Ga", 0.1667, 0.3333, 0.2081], ["Ga", 0.3333, 0.6667, 0.2081], ["Ga", 0.3333, 0.1667, 0.2081], ["Ga", 0.5, 0.5, 0.2081], ["Ga", 0.6667, 0.8333, 0.2081], ["Ga", 0.5, 0.0, 0.2081], ["Ga", 0.6667, 0.3333, 0.2081], ["Ga", 0.8333, 0.6667, 0.2081], ["Ga", 0.8333, 0.1667, 0.2081], ["N", 0.1667, 0.6667, 0.221], ["N", 0.3333, 1.0, 0.221], ["N", 0.1667, 0.1667, 0.221], ["N", 0.3333, 0.5, 0.221], ["N", 0.5, 0.8333, 0.221], ["N", 0.5, 0.3333, 0.221], ["N", 0.6667, 0.6667, 0.221], ["N", 0.8333, 1.0, 0.221], ["N", 0.6667, 0.1667, 0.221], ["N", 0.8333, 0.5, 0.221], ["N", 0.0, 0.8333, 0.221], ["N", 1.0, 0.3333, 0.221], ["H", 0.3333, 1.0, 0.2414], ["H", 0.1667, 0.1667, 0.2414], ["H", 0.3333, 0.5, 0.2414], ["H", 0.5, 0.8333, 0.2414], ["H", 0.6667, 0.6667, 0.2414], ["H", 0.6667, 0.1667, 0.2414], ["H", 0.8333, 0.5, 0.2414], ["H", 0.0, 0.8333, 0.2414], ["H", 1.0, 0.3333, 0.2414], ["Zn", 0.3185, 0.453, 0.6223], ["Zn", 0.6198, 0.0642, 0.6648], ["Zn", 0.8318, 0.5072, 0.6202], ["Si", 0.6332, 0.5576, 0.7232], ["O", 0.4366, 0.2937, 0.8261], ["Zn", 0.6572, 0.6397, 0.6189], ["O", 0.142, 0.4376, 0.797], ["Zn", 0.5109, 0.9445, 0.7781], ["Zn", 0.9994, 0.664, 0.9487], ["Zn", 0.8329, 0.8325, 0.7321], ["Zn", 0.302, 0.6051, 0.8064], ["O", 0.673, 0.3466, 0.8644], ["O", 0.5041, 0.9023, 0.641], ["O", 0.8295, 0.9141, 0.9203], ["O", 0.9994, 0.4858, 0.9646], ["O", 0.8317, 0.6706, 0.6005], ["O", 0.4881, 0.4943, 0.5984], ["O", 0.8819, 0.5194, 0.8027], ["Si", 0.0063, 0.9397, 0.7825], ["Zn", 0.9497, 0.341, 0.6638], ["O", 0.7948, 0.8974, 0.6517], ["Zn", 0.1244, 0.9795, 0.716], ["Zn", 0.7189, 0.4136, 0.6712], ["Zn", 0.6768, 0.1747, 0.9479], ["O", 0.8862, 0.3701, 0.7556], ["O", 0.5673, 0.2444, 0.7411], ["Zn", 0.0264, 0.6873, 0.6731], ["Si", 0.6774, 0.8014, 0.932], ["O", 0.424, 0.0324, 0.8201], ["Zn", 0.4749, 0.3066, 0.948], ["Si", 0.3537, 0.866, 0.8284], ["Si", 0.9939, 0.9841, 0.9289], ["Zn", 0.9762, 0.43, 0.7921], ["O", 0.2871, 0.0225, 0.6492], ["Zn", 0.4922, 0.5134, 0.8936], ["O", 0.4619, 0.1277, 0.8825], ["O", 0.1431, 0.4377, 0.6426], ["Zn", 0.3507, 0.0088, 0.6156], ["O", 0.0171, 0.9253, 0.7496], ["Zn", 0.1624, 0.3034, 0.9109], ["O", 0.1863, 0.7747, 0.8215], ["Zn", 0.2343, 0.9616, 0.9421], ["O", 0.359, 0.3314, 0.6458], ["Si", 0.5139, 0.9143, 0.7154], ["O", 0.4818, 0.5026, 0.7371], ["Zn", 0.6154, 0.7637, 0.6751], ["Zn", 0.9778, 0.6921, 0.8224], ["Zn", 0.2722, 0.5863, 0.6663], ["O", 0.9463, 0.0448, 0.7892], ["O", 0.332, 0.1703, 0.599], ["O", 0.4409, 0.9881, 0.6991], ["O", 0.6756, 0.3413, 0.6005], ["O", 0.3865, 0.4886, 0.8081], ["O", 0.3604, 0.7048, 0.601], ["O", 0.4144, 0.5788, 0.685], ["Si", 0.0062, 0.3503, 0.9534], ["O", 0.169, 0.8341, 0.6], ["O", 0.1638, 0.8036, 0.9653], ["Zn", 0.4969, 0.4711, 0.6699], ["Zn", 0.3171, 0.3085, 0.7309], ["O", 0.8318, 0.6492, 0.9639], ["O", 0.9378, 0.2691, 0.6979], ["O", 0.8616, 0.2076, 0.9633], ["O", 0.1517, 0.3593, 0.9636], ["O", 0.0055, 0.512, 0.5999], ["O", 0.8794, 0.1052, 0.7432], ["Zn", 0.3545, 0.5249, 0.9467], ["Zn", 0.5155, 0.1885, 0.8434], ["O", 0.9118, 0.7843, 0.7949], ["Zn", 0.7081, 0.2024, 0.7537], ["Zn", 0.3925, 0.1268, 0.7562], ["O", 0.6728, 0.8047, 0.9639], ["O", 0.3312, 0.1354, 0.9613], ["O", 0.9493, 0.9621, 0.6965], ["O", 0.3499, 0.8856, 0.9243], ["Si", 0.5069, 0.7962, 0.6197], ["O", 0.137, 0.8194, 0.7016], ["O", 0.9068, 0.5011, 0.6575], ["O", 0.5562, 0.3714, 0.911], ["O", 0.0147, 0.0067, 0.9609], ["Zn", 0.1767, 0.8224, 0.7841], ["O", 0.7159, 0.0752, 0.7858], ["Zn", 0.4051, 0.9336, 0.8885], ["O", 0.9865, 0.9927, 0.5995], ["Zn", 0.9589, 0.742, 0.8919], ["O", 0.3227, 0.4726, 0.9102], ["O", 0.1536, 0.9862, 0.7969], ["O", 0.5931, 0.9967, 0.7415], ["O", 0.6501, 0.4963, 0.6431], ["Zn", 0.7287, 0.5341, 0.8491], ["O", 0.6096, 0.4448, 0.6996], ["O", 0.5185, 0.6761, 0.6376], ["O", 0.2048, 0.4, 0.7387], ["O", 0.0679, 0.092, 0.6515], ["Si", 0.8093, 0.0185, 0.7709], ["O", 0.5571, 0.8417, 0.9227], ["O", 0.8544, 0.1784, 0.5957], ["O", 0.513, 0.0368, 0.5969], ["O", 0.0872, 0.6734, 0.759], ["Zn", 0.0049, 0.8368, 0.6152], ["O", 0.0835, 0.1181, 0.9107], ["Zn", 0.2956, 0.8959, 0.6729], ["O", 0.4757, 0.4696, 0.9633], ["O", 0.6366, 0.6522, 0.9181], ["O", 0.3851, 0.7562, 0.7218], ["Zn", 0.7117, 0.5422, 0.9354], ["O", 0.6522, 0.3233, 0.9625], ["O", 0.0514, 0.8751, 0.9198], ["Zn", 0.8833, 0.4061, 0.9084], ["Zn", 0.3075, 0.1559, 0.8041], ["Si", 0.5967, 0.2719, 0.8929], ["Si", 0.4931, 0.4637, 0.8257], ["Zn", 0.8281, 0.0231, 0.6209], ["Zn", 0.8461, 0.074, 0.7047], ["Zn", 0.3612, 0.5724, 0.7235], ["Zn", 0.5014, 0.336, 0.6186], ["Zn", 0.6864, 0.1765, 0.6137], ["Zn", 0.2378, 0.3611, 0.7787], ["O", 0.7017, 0.2369, 0.9102], ["O", 0.6404, 0.9342, 0.6941], ["Zn", 0.0056, 0.3269, 0.734], ["Zn", 0.0136, 0.3425, 0.6126], ["O", 0.752, 0.6018, 0.7469], ["O", 0.3863, 0.8373, 0.858], ["O", 0.6905, 0.7074, 0.7071], ["O", 0.4191, 0.8002, 0.8061], ["O", 0.5914, 0.2205, 0.6699], ["Zn", 0.2651, 0.1621, 0.6674], ["O", 0.531, 0.5143, 0.8568], ["O", 0.7277, 0.8476, 0.7644], ["Zn", 0.5081, 0.1983, 0.7046], ["O", 0.1675, 0.3199, 0.5975], ["O", 0.6475, 0.856, 0.5997], ["Zn", 0.2199, 0.7784, 0.7326], ["O", 0.2057, 0.7091, 0.6562], ["Zn", 0.1715, 0.6695, 0.6182], ["O", 0.3379, 0.9379, 0.7613], ["O", 0.3011, 0.2321, 0.7679], ["O", 0.0127, 0.3549, 0.9209], ["O", 0.2923, 0.1617, 0.7065], ["Zn", 0.7174, 0.681, 0.7838], ["Si", 0.949, 0.9405, 0.6638], ["Zn", 0.8871, 0.5548, 0.7625], ["O", 0.3662, 0.7011, 0.9612], ["Zn", 0.1609, 0.153, 0.6159], ["O", 0.7977, 0.1711, 0.6441], ["O", 0.8924, 0.5752, 0.9151], ["O", 0.978, 0.8154, 0.654], ["Si", 0.4465, 0.8489, 0.9436], ["O", 0.6479, 0.5492, 0.8124], ["O", 0.5317, 0.988, 0.9633], ["O", 0.9043, 0.6865, 0.8575]]}, "structure_after_r2scan": {"lattice_angstrom": [[9.567, 5.524, 0.0], [-9.567, 5.524, 0.0], [0.0, 0.0, 49.912]], "sites_fractional": [["Ga", 0.002, 0.5037, 0.562], ["Ga", 0.1686, 0.8358, 0.5618], ["Ga", 0.0002, 0.0013, 0.5629], ["Ga", 0.1721, 0.3371, 0.5611], ["Ga", 0.3371, 0.6723, 0.5609], ["Ga", 0.3364, 0.1687, 0.5619], ["Ga", 0.5035, 0.5021, 0.5618], ["Ga", 0.6629, 0.8365, 0.5631], ["Ga", 0.5027, 0.0074, 0.5611], ["Ga", 0.6699, 0.3349, 0.5631], ["Ga", 0.834, 0.6694, 0.5642], ["Ga", 0.8394, 0.1699, 0.5609], ["N", 0.1687, 0.669, 0.5493], ["N", 0.3331, 0.0016, 0.5487], ["N", 0.1675, 0.1674, 0.5494], ["N", 0.3378, 0.5054, 0.5491], ["N", 0.5014, 0.8388, 0.5488], ["N", 0.5041, 0.335, 0.5492], ["N", 0.6699, 0.6727, 0.5503], ["N", 0.8327, 0.9986, 0.5498], ["N", 0.6731, 0.1722, 0.5488], ["N", 0.8348, 0.5039, 0.5501], ["N", 0.0, 0.8343, 0.5501], ["N", 0.0055, 0.3389, 0.549], ["Ga", 0.1668, 0.667, 0.5101], ["Ga", 0.3331, 0.0002, 0.51], ["Ga", 0.1666, 0.1662, 0.5103], ["Ga", 0.3341, 0.5007, 0.51], ["Ga", 0.5007, 0.8344, 0.5099], ["Ga", 0.5008, 0.3332, 0.5103], ["Ga", 0.6678, 0.668, 0.5108], ["Ga", 0.8331, 0.9992, 0.5104], ["Ga", 0.6676, 0.1679, 0.51], ["Ga", 0.8331, 0.5006, 0.5107], ["Ga", 0.9995, 0.8332, 0.5107], ["Ga", 0.0009, 0.3344, 0.51], ["N", 0.0, 0.5, 0.4973], ["N", 0.1667, 0.8333, 0.4973], ["N", 0.0, 0.0, 0.4973], ["N", 0.1667, 0.3333, 0.4973], ["N", 0.3333, 0.6667, 0.4973], ["N", 0.3333, 0.1667, 0.4973], ["N", 0.5, 0.5, 0.4973], ["N", 0.6667, 0.8333, 0.4973], ["N", 0.5, 0.0, 0.4973], ["N", 0.6667, 0.3333, 0.4973], ["N", 0.8333, 0.6667, 0.4973], ["N", 0.8333, 0.1667, 0.4973], ["Ga", 0.0, 0.5, 0.4581], ["Ga", 0.1667, 0.8333, 0.4581], ["Ga", 0.0, 0.0, 0.4581], ["Ga", 0.1667, 0.3333, 0.4581], ["Ga", 0.3333, 0.6667, 0.4581], ["Ga", 0.3333, 0.1667, 0.4581], ["Ga", 0.5, 0.5, 0.4581], ["Ga", 0.6667, 0.8333, 0.4581], ["Ga", 0.5, 0.0, 0.4581], ["Ga", 0.6667, 0.3333, 0.4581], ["Ga", 0.8333, 0.6667, 0.4581], ["Ga", 0.8333, 0.1667, 0.4581], ["N", 0.1667, 0.6667, 0.4452], ["N", 0.3333, 1.0, 0.4452], ["N", 0.1667, 0.1667, 0.4452], ["N", 0.3333, 0.5, 0.4452], ["N", 0.5, 0.8333, 0.4452], ["N", 0.5, 0.3333, 0.4452], ["N", 0.6667, 0.6667, 0.4452], ["N", 0.8333, 1.0, 0.4452], ["N", 0.6667, 0.1667, 0.4452], ["N", 0.8333, 0.5, 0.4452], ["N", 0.0, 0.8333, 0.4452], ["N", 1.0, 0.3333, 0.4452], ["Ga", 0.1667, 0.6667, 0.406], ["Ga", 0.3333, 1.0, 0.406], ["Ga", 0.1667, 0.1667, 0.406], ["Ga", 0.3333, 0.5, 0.406], ["Ga", 0.5, 0.8333, 0.406], ["Ga", 0.5, 0.3333, 0.406], ["Ga", 0.6667, 0.6667, 0.406], ["Ga", 0.8333, 1.0, 0.406], ["Ga", 0.6667, 0.1667, 0.406], ["Ga", 0.8333, 0.5, 0.406], ["Ga", 0.0, 0.8333, 0.406], ["Ga", 1.0, 0.3333, 0.406], ["N", 0.0, 0.5, 0.3932], ["N", 0.1667, 0.8333, 0.3932], ["N", 0.0, 0.0, 0.3932], ["N", 0.1667, 0.3333, 0.3932], ["N", 0.3333, 0.6667, 0.3932], ["N", 0.3333, 0.1667, 0.3932], ["N", 0.5, 0.5, 0.3932], ["N", 0.6667, 0.8333, 0.3932], ["N", 0.5, 0.0, 0.3932], ["N", 0.6667, 0.3333, 0.3932], ["N", 0.8333, 0.6667, 0.3932], ["N", 0.8333, 0.1667, 0.3932], ["Ga", 0.0, 0.5, 0.354], ["Ga", 0.1667, 0.8333, 0.354], ["Ga", 0.0, 0.0, 0.354], ["Ga", 0.1667, 0.3333, 0.354], ["Ga", 0.3333, 0.6667, 0.354], ["Ga", 0.3333, 0.1667, 0.354], ["Ga", 0.5, 0.5, 0.354], ["Ga", 0.6667, 0.8333, 0.354], ["Ga", 0.5, 0.0, 0.354], ["Ga", 0.6667, 0.3333, 0.354], ["Ga", 0.8333, 0.6667, 0.354], ["Ga", 0.8333, 0.1667, 0.354], ["N", 0.1667, 0.6667, 0.3412], ["N", 0.3333, 1.0, 0.3412], ["N", 0.1667, 0.1667, 0.3412], ["N", 0.3333, 0.5, 0.3412], ["N", 0.5, 0.8333, 0.3412], ["N", 0.5, 0.3333, 0.3412], ["N", 0.6667, 0.6667, 0.3412], ["N", 0.8333, 1.0, 0.3412], ["N", 0.6667, 0.1667, 0.3412], ["N", 0.8333, 0.5, 0.3412], ["N", 0.0, 0.8333, 0.3412], ["N", 1.0, 0.3333, 0.3412], ["H", 0.3333, 1.0, 0.3207], ["H", 0.1667, 0.1667, 0.3207], ["H", 0.3333, 0.5, 0.3207], ["H", 0.5, 0.8333, 0.3207], ["H", 0.6667, 0.6667, 0.3207], ["H", 0.6667, 0.1667, 0.3207], ["H", 0.8333, 0.5, 0.3207], ["H", 0.0, 0.8333, 0.3207], ["H", 1.0, 0.3333, 0.3207], ["Ga", 0.9974, 0.4989, 0.0023], ["Ga", 0.161, 0.8279, 0.001], ["Ga", 0.998, 0.9967, 0.9974], ["Ga", 0.1654, 0.3332, 0.0005], ["Ga", 0.3337, 0.6713, 0.0001], ["Ga", 0.3289, 0.1586, 0.9985], ["Ga", 0.4974, 0.4961, 0.9997], ["Ga", 0.6658, 0.8278, 0.9995], ["Ga", 0.5002, 0.9975, 0.001], ["Ga", 0.6641, 0.3342, 0.9994], ["Ga", 0.8283, 0.6637, 0.9998], ["Ga", 0.8338, 0.1667, 0.001], ["N", 0.1662, 0.6636, 0.0136], ["N", 0.3319, 0.9953, 0.0127], ["N", 0.1646, 0.1648, 0.0115], ["N", 0.3316, 0.5021, 0.012], ["N", 0.5016, 0.8324, 0.0131], ["N", 0.4944, 0.3276, 0.0126], ["N", 0.6622, 0.6617, 0.0133], ["N", 0.8325, 0.9983, 0.0116], ["N", 0.6661, 0.1662, 0.0124], ["N", 0.8304, 0.4974, 0.0134], ["N", 0.9958, 0.8326, 0.0128], ["N", 0.9991, 0.3316, 0.0139], ["Ga", 0.1671, 0.6665, 0.0524], ["Ga", 0.3332, 0.9999, 0.0518], ["Ga", 0.1663, 0.1659, 0.0512], ["Ga", 0.3335, 0.5006, 0.0516], ["Ga", 0.5006, 0.8331, 0.0521], ["Ga", 0.4991, 0.3324, 0.0515], ["Ga", 0.6662, 0.6658, 0.0519], ["Ga", 0.8337, 0.9994, 0.0513], ["Ga", 0.6667, 0.1672, 0.0518], ["Ga", 0.8324, 0.4998, 0.0521], ["Ga", 0.9989, 0.8335, 0.0516], ["Ga", 0.0001, 0.3332, 0.0526], ["N", 0.0, 0.5, 0.0649], ["N", 0.1667, 0.8333, 0.0649], ["N", 0.0, 0.0, 0.0649], ["N", 0.1667, 0.3333, 0.0649], ["N", 0.3333, 0.6667, 0.0649], ["N", 0.3333, 0.1667, 0.0649], ["N", 0.5, 0.5, 0.0649], ["N", 0.6667, 0.8333, 0.0649], ["N", 0.5, 0.0, 0.0649], ["N", 0.6667, 0.3333, 0.0649], ["N", 0.8333, 0.6667, 0.0649], ["N", 0.8333, 0.1667, 0.0649], ["Ga", 0.0, 0.5, 0.1041], ["Ga", 0.1667, 0.8333, 0.1041], ["Ga", 0.0, 0.0, 0.1041], ["Ga", 0.1667, 0.3333, 0.1041], ["Ga", 0.3333, 0.6667, 0.1041], ["Ga", 0.3333, 0.1667, 0.1041], ["Ga", 0.5, 0.5, 0.1041], ["Ga", 0.6667, 0.8333, 0.1041], ["Ga", 0.5, 0.0, 0.1041], ["Ga", 0.6667, 0.3333, 0.1041], ["Ga", 0.8333, 0.6667, 0.1041], ["Ga", 0.8333, 0.1667, 0.1041], ["N", 0.1667, 0.6667, 0.1169], ["N", 0.3333, 1.0, 0.1169], ["N", 0.1667, 0.1667, 0.1169], ["N", 0.3333, 0.5, 0.1169], ["N", 0.5, 0.8333, 0.1169], ["N", 0.5, 0.3333, 0.1169], ["N", 0.6667, 0.6667, 0.1169], ["N", 0.8333, 1.0, 0.1169], ["N", 0.6667, 0.1667, 0.1169], ["N", 0.8333, 0.5, 0.1169], ["N", 0.0, 0.8333, 0.1169], ["N", 1.0, 0.3333, 0.1169], ["Ga", 0.1667, 0.6667, 0.1561], ["Ga", 0.3333, 1.0, 0.1561], ["Ga", 0.1667, 0.1667, 0.1561], ["Ga", 0.3333, 0.5, 0.1561], ["Ga", 0.5, 0.8333, 0.1561], ["Ga", 0.5, 0.3333, 0.1561], ["Ga", 0.6667, 0.6667, 0.1561], ["Ga", 0.8333, 1.0, 0.1561], ["Ga", 0.6667, 0.1667, 0.1561], ["Ga", 0.8333, 0.5, 0.1561], ["Ga", 0.0, 0.8333, 0.1561], ["Ga", 1.0, 0.3333, 0.1561], ["N", 0.0, 0.5, 0.1689], ["N", 0.1667, 0.8333, 0.1689], ["N", 0.0, 0.0, 0.1689], ["N", 0.1667, 0.3333, 0.1689], ["N", 0.3333, 0.6667, 0.1689], ["N", 0.3333, 0.1667, 0.1689], ["N", 0.5, 0.5, 0.1689], ["N", 0.6667, 0.8333, 0.1689], ["N", 0.5, 0.0, 0.1689], ["N", 0.6667, 0.3333, 0.1689], ["N", 0.8333, 0.6667, 0.1689], ["N", 0.8333, 0.1667, 0.1689], ["Ga", 0.0, 0.5, 0.2081], ["Ga", 0.1667, 0.8333, 0.2081], ["Ga", 0.0, 0.0, 0.2081], ["Ga", 0.1667, 0.3333, 0.2081], ["Ga", 0.3333, 0.6667, 0.2081], ["Ga", 0.3333, 0.1667, 0.2081], ["Ga", 0.5, 0.5, 0.2081], ["Ga", 0.6667, 0.8333, 0.2081], ["Ga", 0.5, 0.0, 0.2081], ["Ga", 0.6667, 0.3333, 0.2081], ["Ga", 0.8333, 0.6667, 0.2081], ["Ga", 0.8333, 0.1667, 0.2081], ["N", 0.1667, 0.6667, 0.221], ["N", 0.3333, 1.0, 0.221], ["N", 0.1667, 0.1667, 0.221], ["N", 0.3333, 0.5, 0.221], ["N", 0.5, 0.8333, 0.221], ["N", 0.5, 0.3333, 0.221], ["N", 0.6667, 0.6667, 0.221], ["N", 0.8333, 1.0, 0.221], ["N", 0.6667, 0.1667, 0.221], ["N", 0.8333, 0.5, 0.221], ["N", 0.0, 0.8333, 0.221], ["N", 1.0, 0.3333, 0.221], ["H", 0.3333, 1.0, 0.2414], ["H", 0.1667, 0.1667, 0.2414], ["H", 0.3333, 0.5, 0.2414], ["H", 0.5, 0.8333, 0.2414], ["H", 0.6667, 0.6667, 0.2414], ["H", 0.6667, 0.1667, 0.2414], ["H", 0.8333, 0.5, 0.2414], ["H", 0.0, 0.8333, 0.2414], ["H", 1.0, 0.3333, 0.2414], ["Zn", 0.3448, 0.4604, 0.6202], ["Zn", 0.5788, 0.0272, 0.6641], ["Zn", 0.8393, 0.5032, 0.6191], ["Si", 0.5898, 0.5066, 0.7241], ["O", 0.3777, 0.2674, 0.829], ["Zn", 0.669, 0.648, 0.6243], ["O", 0.1195, 0.4093, 0.7994], ["Zn", 0.4738, 0.9033, 0.776], ["Zn", 0.9908, 0.6615, 0.9481], ["Zn", 0.7874, 0.7847, 0.7327], ["Zn", 0.2722, 0.5853, 0.8074], ["O", 0.6399, 0.3285, 0.864], ["O", 0.4626, 0.8788, 0.6386], ["O", 0.8207, 0.9176, 0.9206], ["O", 0.9947, 0.4859, 0.9647], ["O", 0.8378, 0.6698, 0.6022], ["O", 0.5099, 0.499, 0.5981], ["O", 0.8578, 0.485, 0.8043], ["Si", 0.9654, 0.8959, 0.7826], ["Zn", 0.9031, 0.2913, 0.6668], ["O", 0.7437, 0.8227, 0.6505], ["Zn", 0.0788, 0.9355, 0.7161], ["Zn", 0.6792, 0.3801, 0.6694], ["Zn", 0.669, 0.1733, 0.9477], ["O", 0.8496, 0.3274, 0.758], ["O", 0.5281, 0.2008, 0.7403], ["Zn", 0.9939, 0.6444, 0.6732], ["Si", 0.6688, 0.8018, 0.9318], ["O", 0.3774, 0.0138, 0.8223], ["Zn", 0.4659, 0.3038, 0.948], ["Si", 0.3198, 0.8473, 0.8293], ["Si", 0.9848, 0.9825, 0.9289], ["Zn", 0.9496, 0.3929, 0.7931], ["O", 0.2334, 0.9854, 0.6466], ["Zn", 0.4822, 0.5151, 0.893], ["O", 0.4347, 0.1185, 0.8857], ["O", 0.0816, 0.3747, 0.6493], ["Zn", 0.3502, 0.0046, 0.6172], ["O", 0.974, 0.8799, 0.7497], ["Zn", 0.1542, 0.3052, 0.9106], ["O", 0.1535, 0.7467, 0.8226], ["Zn", 0.2228, 0.9599, 0.9419], ["O", 0.3103, 0.2937, 0.6444], ["Si", 0.4731, 0.8728, 0.7136], ["O", 0.4373, 0.4551, 0.7372], ["Zn", 0.5657, 0.7078, 0.6765], ["Zn", 0.9476, 0.6598, 0.8231], ["Zn", 0.2285, 0.5387, 0.6647], ["O", 0.9012, 0.9961, 0.7902], ["O", 0.3396, 0.1716, 0.5989], ["O", 0.4064, 0.9518, 0.6968], ["O", 0.6803, 0.3376, 0.601], ["O", 0.3768, 0.4862, 0.8056], ["O", 0.3455, 0.6936, 0.5986], ["O", 0.3711, 0.5337, 0.6848], ["Si", 0.9994, 0.3502, 0.953], ["O", 0.1704, 0.8343, 0.5991], ["O", 0.1528, 0.8021, 0.9653], ["Zn", 0.4464, 0.4178, 0.6714], ["Zn", 0.2694, 0.2608, 0.7316], ["O", 0.824, 0.647, 0.964], ["O", 0.8647, 0.2183, 0.7014], ["O", 0.8552, 0.2079, 0.9634], ["O", 0.1448, 0.3582, 0.9634], ["O", 0.0083, 0.5101, 0.5997], ["O", 0.8428, 0.0568, 0.7438], ["Zn", 0.349, 0.5252, 0.9467], ["Zn", 0.4699, 0.1721, 0.8456], ["O", 0.8718, 0.7402, 0.795], ["Zn", 0.6717, 0.163, 0.7528], ["Zn", 0.3563, 0.0913, 0.7571], ["O", 0.6632, 0.8019, 0.9638], ["O", 0.3239, 0.1329, 0.9616], ["O", 0.8951, 0.9074, 0.6974], ["O", 0.3385, 0.8822, 0.9251], ["Si", 0.4849, 0.778, 0.6188], ["O", 0.1011, 0.781, 0.7014], ["O", 0.868, 0.4651, 0.6572], ["O", 0.5447, 0.3704, 0.9114], ["O", 0.0069, 0.0008, 0.9609], ["Zn", 0.1423, 0.7845, 0.7843], ["O", 0.6736, 0.0305, 0.785], ["Zn", 0.3864, 0.9252, 0.8889], ["O", 0.9994, 0.001, 0.6005], ["Zn", 0.9391, 0.7347, 0.8915], ["O", 0.3138, 0.4751, 0.9103], ["O", 0.1148, 0.9468, 0.7963], ["O", 0.5566, 0.9575, 0.7394], ["O", 0.6067, 0.4752, 0.6457], ["Zn", 0.7018, 0.5146, 0.8483], ["O", 0.5645, 0.3937, 0.7001], ["O", 0.4715, 0.6464, 0.637], ["O", 0.164, 0.3595, 0.7394], ["O", 0.0003, 0.0419, 0.6527], ["Si", 0.7675, 0.9717, 0.7714], ["O", 0.5478, 0.8411, 0.9227], ["O", 0.8582, 0.1777, 0.5975], ["O", 0.5103, 0.0383, 0.5968], ["O", 0.0532, 0.6328, 0.7597], ["Zn", 0.0207, 0.8477, 0.6182], ["O", 0.0782, 0.12, 0.9118], ["Zn", 0.2532, 0.8649, 0.6718], ["O", 0.47, 0.469, 0.9633], ["O", 0.6292, 0.6533, 0.9177], ["O", 0.3445, 0.716, 0.7211], ["Zn", 0.7014, 0.5415, 0.9357], ["O", 0.6449, 0.3215, 0.9627], ["O", 0.0381, 0.8714, 0.919], ["Zn", 0.8685, 0.4008, 0.9081], ["Zn", 0.2665, 0.1178, 0.8057], ["Si", 0.576, 0.2635, 0.8935], ["Si", 0.4595, 0.4395, 0.8258], ["Zn", 0.8416, 0.024, 0.6248], ["Zn", 0.7943, 0.0237, 0.706], ["Zn", 0.3205, 0.5306, 0.7235], ["Zn", 0.5039, 0.3307, 0.6175], ["Zn", 0.6839, 0.1657, 0.6143], ["Zn", 0.2217, 0.3434, 0.7793], ["O", 0.6865, 0.2321, 0.91], ["O", 0.5964, 0.8842, 0.6927], ["Zn", 0.9633, 0.2783, 0.7355], ["Zn", 0.0163, 0.3442, 0.6138], ["O", 0.7085, 0.5499, 0.7477], ["O", 0.3579, 0.8238, 0.8589], ["O", 0.6468, 0.6557, 0.7078], ["O", 0.3866, 0.7821, 0.8071], ["O", 0.5486, 0.1854, 0.6671], ["Zn", 0.2078, 0.1216, 0.667], ["O", 0.5039, 0.5044, 0.856], ["O", 0.6826, 0.8001, 0.7649], ["Zn", 0.4751, 0.1637, 0.7034], ["O", 0.1806, 0.339, 0.5983], ["O", 0.6312, 0.8385, 0.6008], ["Zn", 0.181, 0.7388, 0.7326], ["O", 0.1757, 0.676, 0.6554], ["Zn", 0.1707, 0.6753, 0.6169], ["O", 0.3019, 0.9007, 0.761], ["O", 0.2703, 0.2, 0.7695], ["O", 0.0018, 0.354, 0.9207], ["O", 0.2415, 0.1189, 0.7056], ["Zn", 0.6765, 0.6341, 0.7841], ["Si", 0.8976, 0.8846, 0.6649], ["Zn", 0.8517, 0.5139, 0.7643], ["O", 0.3599, 0.7011, 0.9616], ["Zn", 0.1703, 0.1648, 0.616], ["O", 0.7609, 0.1225, 0.6456], ["O", 0.8807, 0.5709, 0.9153], ["O", 0.9502, 0.7779, 0.6549], ["Si", 0.4379, 0.8481, 0.9438], ["O", 0.6135, 0.4982, 0.8123], ["O", 0.5252, 0.9873, 0.9634], ["O", 0.8754, 0.6678, 0.8579]]}, "definitions": "The barrier for holes is the channel's valence edge less the insulator's, and that for electrons is the insulator's conduction edge less the channel's. By our own rule, the glass's valence edge passes over one filled level for every 20 anions, which in oxides usually puts it 0.2 to 0.7 eV under the highest, and with nitrogen can put it further. Its conduction edge passes over up to as many empty levels that are spread over fewer than ten atoms.", "run_times": ["r²SCAN and HSE06 on the channel's crystal (4 atoms): 11 s on 16 vCPUs (Intel Xeon).", "melt, quench and vibrations of the glass with PET-MAD, 6 runs (132 atoms): 2,754 to 3,947 s each on 4 vCPUs (AMD EPYC).", "r²SCAN relaxation of the glass in the DFT code, 6 runs (132 atoms): 155 to 936 s each on 16 vCPUs (AMD EPYC, Intel Xeon).", "levels of the glass in the DFT code, once with HSE06 and twice with dielectric-dependent PBE0, 6 runs (132 atoms): 481 to 1,036 s each on 16 vCPUs (AMD EPYC, Intel Xeon).", "melt and quench of the insulator on the channel with PET-MAD, 10 runs (320 atoms): 1,332 to 3,681 s each on 16 vCPUs (AMD EPYC).", "r²SCAN relaxation of the stack in the DFT code, 10 runs (410 atoms): 461 to 967 s each on 16 vCPUs (AMD EPYC, Intel Xeon)."]}